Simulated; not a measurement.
{"formula": "CuZnPdO4", "space_group": "Imma", "property": "magnetic ground state among collinear orders", "method": {"name": "r²SCAN+U (U = 3 eV on Cu)", "program": "dft", "known_error": "It can choose the wrong order, or give one to a crystal that really has none, and on three antiferromagnets of divalent Cu in our tests, r²SCAN with a U made the strongest coupling 1.3 to 1.9 times the measured one. Its competing phases and elements may have used one too. Put on one zero, their energies agreed within 0.13 meV per atom in nine of ten, but about one magnetic run in fifty ended in another state."}, "notes": ["The moments are spins alone, and a site's is that within a sphere whose radius is about 0.4 of its atom's shortest bond.", "A label such as O1 counts that element's sites, in the structure's order.", "In our tests on ten oxides and oxychlorides of divalent Cu, the gap in r²SCAN with a U missed measured ones by 0.4 eV on average, and was from 1.0 too narrow to 0.4 too wide.", "Where Cu is beyond divalent, the gap and the moments can be false: r²SCAN with a U gave both to LaCuO₃, whose films are paramagnetic metals (Wang et al., arXiv:2504.07369, 2025)."], "caution": "Some of these results are doubtful; see the notes after them.", "structure": {"cell": {"a": 5.699, "b": 5.957, "c": 8.983}, "sites": [["Cu", "4c", 0.25, 0.25, 0.25], ["Zn", "4e", 0, 0.25, 0.6568], ["Pd", "4a", 0, 0, 0], ["O", "8h", 0, 0.0257, 0.223], ["O", "8i", 0.2351, 0.25, 0.9869]], "relaxed_in": "r²SCAN+U (U = 3 eV on Cu)", "starting_structure": "a calculated one from the Alexandria database"}, "values": {"magnetic_order": "antiferromagnetic", "kind_of_order_is_decided_in_this_method": true, "net_moment_μB_per_formula_unit": 0.0, "site_moments_μB": {"Cu": [0.7, -0.7], "O1": [0.14, -0.14, 0.0]}, "list_of_orders": [{"order": "the ground state's order (spins opposed in half of the Cu–Cu pairs at 2.85 Å, half at 5.39 Å and all at 5.96 Å)", "energy_meV_per_magnetic_atom": -3.3}, {"order": "spins opposed in none of the Cu–Cu pairs at 2.85 Å, half at 5.39 Å and all at 5.96 Å", "energy_meV_per_magnetic_atom": -2.6}, {"order": "spins opposed in half of the Cu–Cu pairs at 2.85 Å, half at 5.39 Å and none at 5.96 Å", "energy_meV_per_magnetic_atom": -0.7}, {"order": "spins opposed in half of the Cu–Cu pairs at 2.85 Å, none at 5.39 Å and none at 5.96 Å", "energy_meV_per_magnetic_atom": -0.6}, {"order": "parallel spins", "energy_meV_per_magnetic_atom": 0}, {"order": "spins opposed in all of the Cu–Cu pairs at 2.85 Å, half at 5.39 Å and all at 5.96 Å", "energy_meV_per_magnetic_atom": 6.4}]}, "ground_state": {"method": "r²SCAN+U", "program": "dft", "energy_above_hull_meV_per_atom": 0}, "notes_on_the_results": {"notes": ["By their coarse meshes of k-points, the list's energies can be several meV off.", "Spins are opposed in half of the Cu–Cu pairs at 2.85 Å. The spins form (110) layers 2.1 Å apart, two up and two down.", "This is the lowest state found from ten collinear starts. The list's distances and energies, per Cu, are from rougher runs with fewer k-points, on the structure relaxed from parallel spins. With the full k-points, and relaxed only where that promised a gain, this state lies 3.3 meV per Cu below parallel spins. Relaxing this order promised next to no gain, so its structure is the one to which the parallel start relaxed. The list leaves out further states, from +0.6 up.", "The electrons with a U may settle in several states, and this is the lowest that a search found in this cell."]}}